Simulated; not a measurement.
{"formula": "La3Ni", "space_group": "Pnma", "property": "relaxed structure and ground state", "method": {"name": "r²SCAN0", "program": "dft", "in_general": "The crystal is relaxed with density functional theory in a plane-wave PAW code, using r²SCAN0, a hybrid of r²SCAN with a quarter of exact exchange, with spin. DFT starts from a learned potential's guess (PET-MAD or PET-OMat) where that lies near the starting structure, and from the starting structure too where the guess goes far. A few collinear magnetic orders are tried wherever a moment survives, and the relaxation keeps the starting symmetry unless such an order lowers it. All this is at 0 K, for perfectly ordered crystals, without zero-point energy, spin–orbit coupling, a Hubbard U or long-range dispersion forces. Here r²SCAN relaxes each crystal first and searches its magnetic orders. r²SCAN0 then relaxes it again on a coarser k-mesh, and its energy is corrected to the usual mesh by the change that r²SCAN shows between the two. In HSE06, where we tested it, that leaves an error of about 2 meV per atom in an insulator, and up to 20 in a metal. Where both functionals give a crystal no moments and a gap of over 0.15 eV, and r²SCAN shows that the coarser mesh displaces its structure, that is corrected in the same way.", "caveats": ["Elemental Ni's magnetic order and energy are in doubt, since its d orbitals have several states. In our tests in HSE06, a ferromagnet of lower symmetry lay 0.05 eV per atom below the cubic one that was compared."]}, "notes": ["r²SCAN0 began from r²SCAN's result, and ran on a coarser k-mesh. Its energy is corrected to the usual mesh by the change that r²SCAN shows between the two, which in a metal leaves it uncertain by 5 to 20 meV per atom.", "Elemental Ni's magnetic order and energy are in doubt, since its d orbitals have several states. In our tests in HSE06, a ferromagnet of lower symmetry lay 0.05 eV per atom below the cubic one that was compared."], "structure": {"cell": {"a": 7.179, "b": 10.559, "c": 6.783}, "sites": [["La", "4c", 0.0607, 0.25, 0.1475], ["La", "8d", 0.1575, 0.0755, 0.6729], ["Ni", "4c", 0.3775, 0.25, 0.9359]], "relaxed_in": "r²SCAN0", "starting_structure": "a calculated one from the Materials Project", "before_relaxation": {"space_group": "Pnma", "cell": {"a": 7.111, "b": 10.253, "c": 6.682}, "sites": [["La", "4c", 0.0423, 0.25, 0.1447], ["La", "8d", 0.1628, 0.0697, 0.6754], ["Ni", "4c", 0.3789, 0.25, 0.9331]]}}, "values": {"volume_Å3_per_atom": 32.14, "density_g_per_cm3": 6.14, "formation_energy_eV_per_atom": -0.158, "band_gap_eV": 0.0, "magnetic_order": "ferromagnetic", "net_spin_moment_μB_per_formula_unit": 0.17, "largest_atomic_spin_moment_μB": 0.11}, "notes_on_the_results": {"notes": ["Relaxed La₃Ni: space group Pnma, 16 atoms in the primitive cell, 32.14 Å³ per atom, 6.14 g/cm³", "Neighbours: La1 has 2 Ni at 2.69 and 3.12 Å (147° apart) and 12 La at 3.77 to 4.07 Å. La2 has 2 Ni at 2.82 and 3.01 Å (97° apart) and 11 La at 3.63 to 4.07 Å [1 more Ni at 3.80 Å]. Ni has 6 La at 2.69 to 3.12 Å [trigonal prism].", "Formation energy: −0.158 eV per atom, from double hcp La (space group P6_3/mmc) and fcc Ni (space group Fm-3m, antiferromagnetic in the lowest state that our search found in r²SCAN0, unlike the real metal).", "Magnetism: ferromagnetic, with a net moment of 0.17 μB per formula unit (μ₀M = 0.015 T). The moments within atomic spheres, whose radii are about 0.4 of each atom's shortest bond and so grow with it, are Ni 0.11 μB. This order is the lowest that a search in r²SCAN found from 11 collinear starts.", "r²SCAN had relaxed the crystal to 30.50 Å³ per atom.", "Band gap (r²SCAN0): none, so it is a metal."]}, "run_times": {"this_calculation": ["r²SCAN single point, 11 runs (16 atoms): from 12 s (24 k-points) to 9.4 min (72 k-points, spin-polarised, light settings) on 4 vCPUs, summing to 26 min.", "r²SCAN single point, 7 runs (16 atoms): from 26 s (72 k-points, spin-polarised, light settings) to 82 s (200 k-points, spin-polarised) on 16 vCPUs, summing to 6.5 min.", "r²SCAN relaxation, 2 runs (16 atoms, 90 k-points): 36 s (6 steps) and 3.4 min (spin-polarised, 12 steps) on 16 vCPUs (AMD EPYC).", "r²SCAN0 single point, 2 runs (16 atoms, 24 k-points): 4.5 min and 38 min (spin-polarised) on 16 vCPUs (AMD EPYC).", "r²SCAN0 relaxation, 2 runs (16 atoms, 24 k-points): 24 min (8 steps) and 1.9 h (spin-polarised, 9 steps) on 16 vCPUs (AMD EPYC).", "Together these used 52 vCPU-hours."]}}